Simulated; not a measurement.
{"step": "TiHI3* → TiI3* + H*", "face": "Al₃Ti(110)", "about": "Part of a network of reactions for the thermal atomic layer deposition of Al3Ti on itself. The slab was cut from the crystal at rev-vdW-DF2's lattice (a = 3.833, c = 8.610 Å), and is 8.1 Å thick, with its lowest 57% of atoms held and Al outermost. In rev-vdW-DF2 it had the lowest surface energy of 23 endings of 9 low-index faces that aren't polar, each in its smallest cell, at chemical potentials midway between those of the film's equilibria with its two neighbouring solids. In rev-vdW-DF2's tests of this slab with Cl, CO and an adatom, a finer k-mesh than the energies' moved an energy of adsorption by up to 0.03 eV (1.9%), a wider cell (where the site was the same) by 0.007 eV (0.5%), and more held layers by 0.07 eV (4.5%), where the percentages are of those energies' mean size.", "method": "Plane-wave PAW DFT in our DFT code. rev-vdW-DF2 made the structures and vibrations, from starts that learned potentials proposed, and r²SCAN+rVV10, optB88-vdW and RPBE are single points on those structures. optB88-vdW is close kin to rev-vdW-DF2, so their agreement shows little, and RPBE has no dispersion, so it binds large fragments too weakly. A star marks what is adsorbed. Each fragment is alone in its cell on a clean face, where a film that grows is crowded and rough. Energies are electronic, with no zero-point energy unless they say so. The slab is Al66Ti18, with its lowest 48 atoms held, in a cell of 1.40 nm² by 25 Å, with a dipole correction. Its k-mesh is 2×2 shifted for structures and 3×3 shifted for energies, which are extrapolated from a Gaussian smearing of 0.2 eV. Each energy had a search for lower electronic states. rev-vdW-DF2's also tested for a magnet, and the other methods have spin only where it found one. Wavenumbers are with the slab held still, so by the reduced mass the stretch of a bond to one of its atoms is too low, by up to about half where that atom is much the lighter. Reactants and products are each at their lowest found, and apart, from runs that aren't among those timed here. Atoms count as bonded within 1.22 times the sum of their covalent radii plus 0.1 Å, and hollows of different stacking aren't told apart.", "search": "The learned potential PET-MAD began 18 scans and 40 guesses with the bonds half made, and refined the lowest, which it also tried at 24 other places. Another learned potential climbed from 32 copies of the lowest tops. DFT tried 3 of the lowest paths, and a lower one may exist. Moves between sites and conformers are taken to be faster than the step. One calculator jumped between all these structures, which is the likely cause of any warning on its trajectory's energy.", "known_errors": ["Against 15 barriers of small molecules on Ru, Rh, Ir and NiAl, derived from measurements (three are those of functionals that match molecular beams, one of them RPBE), the mean absolute error was 0.41 eV (46% of the mean size) in rev-vdW-DF2, 0.50 (55%) in r²SCAN+rVV10, 0.35 (39%) in optB88-vdW and 0.16 (18%) in RPBE. On average rev-vdW-DF2 put the 7 from the gas 0.56 eV (77%) too low, the 5 splittings on the surface 0.29 eV (31%) too low and the 3 recombinations 0.28 eV (22%) too high. In rev-vdW-DF2, 29 differences between them of over 0.2 eV (0.87 on average) were 58% off, and 86% had the right sign. So rev-vdW-DF2 missed our pass mark (0.2 eV and 25%, with differences under 50% off and 85% right in sign). RPBE met it. Trends between faces are barely tested. No measured case had a halogen, a precursor or a large ligand, or was on Mo or a silicide.", "In all 26 whole reactions that were checked against tabulated enthalpies (of metal halides, carbonyls and RuO₄), all four methods put the way from the gaseous precursor to the film too far uphill, by a mean 1.6 to 1.9 eV a molecule (47% to 57% of the mean size). Their spread doesn't show this error, and how it's shared among the steps is unknown.", "A random 162 steps were searched again on PET-MAD alone, about three times as hard and from another seed. In rev-vdW-DF2 its top was over 0.1 eV lower (about 14% of a typical barrier) in 24, and that much higher in 11. Only 10 of the lower ones were converged saddles that lead to the products, and those were at most 0.5 eV lower.", "As a test of the program alone, VASP made r²SCAN+rVV10 single points on the same structures for 1099 steps of smaller fragments without spin. Its barriers differed from our DFT code's by a mean 0.004 eV (0.6% of their mean size), and by at most 0.03."], "outcome": "The top is a saddle that was converged on DFT's forces, with a negative curvature along its mode. DFT relaxations from its two sides gave the structures before and after it. Those could stop at 0.05 eV/Å, so either may be a shelf and no true minimum.", "top_above_the_reactants_eV": {"rev-vdW-DF2": 0.63, "r²SCAN+rVV10": 0.46, "optB88-vdW": 0.65, "RPBE": 0.58, "range": "0.19 eV, 33% of their mean size (0.19 eV without RPBE)"}, "reaction_energy_eV": {"rev-vdW-DF2": 0.27, "r²SCAN+rVV10": 0.19, "optB88-vdW": 0.31, "RPBE": 0.31, "range": "0.12 eV, 44% of their mean size (0.12 eV without RPBE)", "signs": "agree"}, "rates": {"about": "By transition-state theory, at kT/h over the highest in free energy of the top and the two sides, with no tunnelling, diffusion or count of equivalent paths. Where two fragments meet, a constant is per site, and is to be multiplied by both coverages. The adsorbate's atoms vibrate harmonically on a rigid slab, with imaginary modes and those under 50 cm⁻¹ raised to that, which understates the entropy of what is loosely bound.", "°C": [200, 300, 400], "forward": {"rev-vdW-DF2_zero_point_change_to_the_top_eV": -0.05, "rev-vdW-DF2_prefactor_over_the_top_at_300_°C_per_s": "6.1e+12", "log10_rate_constant_per_s": {"rev-vdW-DF2": [6.6, 7.7, 8.5], "r²SCAN+rVV10": [8.4, 9.2, 9.8], "optB88-vdW": [6.4, 7.5, 8.4], "RPBE": [7.1, 8.1, 8.9], "range": [2.0, 1.7, 1.4], "range_without_RPBE": [2.0, 1.7, 1.4]}}, "backward": {"rev-vdW-DF2_zero_point_change_to_the_top_eV": -0.02, "rev-vdW-DF2_prefactor_over_the_top_at_300_°C_per_s": "2.6e+12", "log10_rate_constant_per_s": {"rev-vdW-DF2": [8.8, 9.5, 9.9], "r²SCAN+rVV10": [9.7, 10.2, 10.5], "optB88-vdW": [9.0, 9.6, 10.0], "RPBE": [9.7, 10.2, 10.5], "range": [0.9, 0.7, 0.6], "range_without_RPBE": [0.9, 0.7, 0.6]}}}, "in_rev-vdW-DF2": {"apart": {"TiHI3*": "Ti to 4 Al and 1 Ti; H to 1 Al; I to 1 Al (×3)", "TiI3*": "Ti to 4 Al and 1 Ti; I to 1 Al (×2); I to 2 Al", "H*": "H to 2 Al and 1 Ti"}, "along_the_path": {"before": {"eV_against_the_top_on_the_structures_mesh": -0.25, "parting_Ti1–H2_Å": 1.87, "bonded": "Ti to 4 Al and 1 Ti; H to 1 Ti; I to 2 Al; I to 1 Al (×2)"}, "top": {"eV_against_the_top_on_the_structures_mesh": 0.0, "parting_Ti1–H2_Å": 2.87, "bonded": "Ti to 5 Al; H to 1 Al and 1 Ti; I to 2 Al; I to 1 Al (×2)"}, "after": {"eV_against_the_top_on_the_structures_mesh": 0.0, "parting_Ti1–H2_Å": 3.15, "bonded": "Ti to 5 Al; H to 1 Al and 1 Ti; I to 1 Al (×3)"}}, "at_the_top": {"bonds_to_the_slab_Å": {"Ti1–Al(s)": [2.7, 2.73, 2.85, 3.0, 3.15], "H2–Al(s)": [1.83], "H2–Ti(s)": [1.89], "I3–Al(s)": [2.87, 3.19], "I4–Al(s)": [2.77], "I5–Al(s)": [2.98]}, "own_bonds_Å": {"Ti1–I3": 2.91, "Ti1–I4": 2.82, "Ti1–I5": 2.7}, "bader_charge_e": -1.5, "bader_charges_e": {"Ti1": 1.1, "H2": -0.81, "I3": -0.6, "I4": -0.63, "I5": -0.56}, "work_function_eV": {"clean": 4.3, "with_it": 4.58}, "d_band_centre_of_the_bonded_atoms_when_clean_eV": 1.23, "moment_of_the_cell_μB": 0.79, "largest_move_of_a_slab_atom_Å": 0.15, "wavenumbers_cm-1": "14 24 30 45 51 54 70 81 98 156 216 219 377 819 1225", "structure_Å": "Ti1 0.00 0.00 1.42; H2 -2.48 1.03 0.39; I3 -1.96 -1.76 2.66; I4 -1.09 2.19 2.82; I5 2.06 -1.02 2.83; Al(s) 0.38 0.10 -1.25; Al(s) -0.89 2.35 0.06; Al(s) 1.71 -2.06 0.06; Al(s) 1.74 2.22 0.03; Al(s) -0.97 -2.12 -0.01; Ti(s) -2.32 0.13 -1.26; Al(s) -3.76 2.25 -0.07; Al(s) -3.71 -2.07 0.01"}}, "doubts": ["Some of these results are doubtful; see the notes after them."], "notes_on_the_results": {"doubts": ["On a rigid slab the saddle has no imaginary mode, so its lowest one is left out of the rates."]}, "run_times": ["a search for a fragment's poses with the learned potential PET-MAD (89 atoms): 322 s on 16 vCPUs (AMD EPYC).", "a search for a step's saddles with the learned potential PET-MAD (89 atoms): 917 s on 16 vCPUs (Intel Xeon).", "rev-vdW-DF2 search for a saddle and its ends in our DFT code, with the learned potential PET-MAD choosing the steps (89 atoms): 813 s on 16 vCPUs (AMD EPYC).", "rev-vdW-DF2 relaxation of a slab in our DFT code (84 atoms): 22 s on 16 vCPUs (AMD EPYC).", "rev-vdW-DF2 single point on a slab in our DFT code, with a search for lower electronic states, 3 runs (84 to 89 atoms): 16 to 228 s each on 16 vCPUs (AMD EPYC).", "r²SCAN+rVV10 single point on a slab in our DFT code, with a search for lower electronic states, 2 runs (84 to 89 atoms): 87 to 1,645 s each on 16 vCPUs (AMD EPYC, Intel Xeon).", "optB88-vdW single point on a slab in our DFT code, with a search for lower electronic states, 2 runs (84 to 89 atoms): 23 to 147 s each on 16 vCPUs (AMD EPYC).", "RPBE single point on a slab in our DFT code, with a search for lower electronic states, 2 runs (84 to 89 atoms): 21 to 152 s each on 16 vCPUs (AMD EPYC).", "searches for saddles and their ends with a learned potential, and not DFT (89 atoms): 15 s on one shared H100.", "rev-vdW-DF2 force constants of an adsorbate by finite differences in our DFT code (89 atoms): 725 s on 16 vCPUs (AMD EPYC)."]}